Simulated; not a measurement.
{"formula": "KNaCuCl3", "space_group": "Cmcm", "property": "band gap", "method": {"name": "HSE06, without phonons or spin–orbit coupling, but for the values that name the coupling", "program": "dft"}, "notes": ["The remaining notes are on the crystal's structure and ground state.", "r²SCAN binds monovalent Cu in halides too weakly against divalent Cu and the metal, by 0.3 to 0.5 eV for each Cu atom in our tests against measurement. So it makes the real CuCl, CuBr and CuI unstable, and halides with less Cu too stable."], "structure": {"cell": {"a": 4, "b": 13.457, "c": 10.5}, "sites": [["K", "4c", 0, 0.2548, 0.25], ["Na", "4a", 0, 0, 0], ["Cu", "4c", 0, 0.5364, 0.25], ["Cl", "4c", 0, 0.9383, 0.25], ["Cl", "8f", 0, 0.367, 0.5697]], "relaxed_in": "r²SCAN", "starting_structure": "a calculated one from the Alexandria database"}, "values": {"band_gap_eV": 4.14, "gap_type": "direct", "valence_top_at": "Γ", "conduction_bottom_at": "Γ", "least_direct_gap_eV": 4.14, "band_gap_with_spin_orbit_eV": 4.1}, "ground_state": {"method": "r²SCAN", "program": "dft", "energy_above_hull_meV_per_atom": 17, "band_gap_eV": 2.76, "magnetic_order": "none"}, "notes_on_the_results": {"notes": ["The gap with spin–orbit coupling is HSE06's, less the 0.04 eV that the coupling takes from the gap in r²SCAN on this structure."], "on_the_method": {"known_error": "In our tests on ten ionic halides to which it gave 4 to 6 eV, HSE06 was 1.1 to 2.6 eV narrower than the measured band gap."}}, "run_times": {"this_property": ["HSE06 single point with band energies (12 atoms, 48 k-points, bands at 1 k-point): 17 s on 16 vCPUs (Intel Xeon).", "r²SCAN+SOC single point with band energies (12 atoms, 48 k-points, with a search for the band edges over many further k-points): 16 s on 16 vCPUs (Intel Xeon).", "Together these used 8.8 vCPU-minutes.", "Of these, the runs added for a study of the band edges with spin–orbit coupling (methods run: r²SCAN+SOC) used 4.3 vCPU-minutes.", "A calculation may also rest on runs that weren't added for it."]}}